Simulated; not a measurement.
{"formula": "LaYMo2Si2C", "space_group": "Cm", "property": "electric field gradients and quadrupole couplings", "method": {"name": "r²SCAN", "program": "dft", "known_error": "In our tests on 74 crystals, 83 quadrupole couplings of various elements lay typically 10% from the measured ones, and within 25% four times in five, though small ones can be far off."}, "notes": ["The gradients are for atoms at rest. Vzz is the tensor's principal value of largest size. A coupling is the size of eQVzz/h, for the isotope's tabulated quadrupole moment Q (Stone, IAEA, INDC(NDS)-0833, 2021). A site's number counts its element's sites in the structure's order."], "caution": "Some of these results are doubtful; see the notes after them.", "structure": {"cell": {"a": 11.238, "b": 3.909, "c": 7.326, "beta": 126.16}, "sites": [["La", "2a", 0, 0, 0], ["Y", "2a", 0.1509, 0, 0.5964], ["Mo", "2a", 0.3738, 0, 0.2241], ["Mo", "2a", 0.7841, 0, 0.3843], ["Si", "2a", 0.4434, 0, 0.6251], ["Si", "2a", 0.7112, 0, 0.974], ["C", "2a", 0.5818, 0, 0.3152]], "relaxed_in": "r²SCAN", "starting_structure": "a calculated one from the Open Quantum Materials Database"}, "values": {"sites": {"La": {"Vzz_1e21_V_per_m2": -2.48, "asymmetry": 0.07, "Vzz_axis": "at 48° to its shortest bond (to C)", "isotope": "139La", "quadrupole_coupling_size_MHz": 12.3, "highest_NQR_line_MHz": 2.64}, "Y": {"Vzz_1e21_V_per_m2": 1.77, "asymmetry": 0.46}, "Mo1": {"Vzz_1e21_V_per_m2": -9.08, "asymmetry": 0.72, "isotope": "95Mo", "quadrupole_coupling_size_MHz": 4.83, "highest_NQR_line_MHz": 1.34}, "Mo2": {"Vzz_1e21_V_per_m2": -8.09, "asymmetry": 0.97, "isotope": "95Mo", "quadrupole_coupling_size_MHz": 4.3, "highest_NQR_line_MHz": 1.14}, "Si1": {"Vzz_1e21_V_per_m2": 3.05, "asymmetry": 0.22}, "Si2": {"Vzz_1e21_V_per_m2": 2.58, "asymmetry": 0.26}, "C": {"Vzz_1e21_V_per_m2": -2.96, "asymmetry": 0.57}}}, "ground_state": {"method": "r²SCAN", "program": "dft", "energy_above_hull_meV_per_atom": 16, "magnetic_order": "none"}, "notes_on_the_results": {"notes": ["At Y, Mo1, Mo2, Si1, Si2 and C, a coarser mesh of k-points may change the gradient by up to a quarter, or by 0.04 × 10²¹ V/m² where it is small.", "Where the asymmetry is near 1, Vzz's sign and axis say little."]}, "run_times": {"this_property": ["r²SCAN single point with electric field gradients, 2 runs (7 atoms): 23 s (1,536 k-points) and 41 s (3,267 k-points) on 16 vCPUs (AMD EPYC)."]}}